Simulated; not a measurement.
{"film": "amorphous Ga–Zn oxide (Ga:Zn = 5:1)", "defect": "one added H", "series": "Added H atoms in amorphous Ga–Zn oxide (Ga:Zn = 5:1), from site to site", "method": "Plane-wave PAW DFT in our DFT code, at the one k-point (¼, ¼, ¼) and at the film's own fixed lattice. r²SCAN found the structures, with the middle of a smooth cutoff at 330 eV in the searches and then at 540 eV. HSE06, DD-PBE0 and HISS are single points at those structures, at 510 eV. DD-PBE0 has 1/ε∞ = 0.309 of exact exchange, by the film's calculated ε∞, and HISS is a double range-separated hybrid. An even number of electrons was relaxed without spin, and then tested for a lower magnetic state in r²SCAN, but in the hybrids only at saddles with a narrow gap. \"HSE06, relaxed\" is no single point, but has each structure converged again in HSE06. At each charge DFT relaxed starting structures about the site, and for a full shell that stayed there a learned potential proposed more. The lowest form at the site was taken, which needn't be the lowest in the cell. Where hops were searched, it then settled, step by step, into any lower minimum that it reaches with its electrons kept, either over less than 0.2 eV or, if that minimum is no hop away, by a way no higher than its lowest hop. Values are for the settled form unless they say otherwise. H was searched throughout one sphere, of radius 3.5 Å about an O, so its forms lie at different places. At +1 it's a hydroxyl. At −1 it was searched as H⁻ on metal, and separately as a hydroxyl beside two electrons that metals trap within 4.2 Å of the H, and a level takes the lower of those in each method unless it says otherwise. That second search mostly began by drawing two metals together as the O between them made way. It had no learned potential, hops or settling, so how fast its form arises is unknown, and charge 0 wasn't started from it. A formation energy has the Fermi level at the conduction edge, counts O from ½O₂ and H from ½H₂ at rest, and has Kumagai and Oba's correction for a charge's images. A level (q/q′) is the Fermi level at which those charges tie. Levels are counted from the same method's conduction edge in the perfect cell, with its atoms at rest, so a negative one is in the gap and a positive one in the band. That edge is at Γ, from a 2×2×2 mesh. Electrons that spread over more than a quarter of the atoms are the band's, and give no value. Atoms' shares and charges, lengths and harmonic wavenumbers are r²SCAN's. A free energy adds the ideal gas and three modes for each atom that comes or goes, and no other change in the film's vibrations or edges. To see whether the glass itself had relaxed, each full shell's form was undone, with any missing O put back in the best of up to 25 holes. A form one hop away wasn't, and may include such a gain. It's the end of one of the lowest few hops, and others may end lower. In, Ga and Zn count as bonded to O within 2.65, 2.35 and 2.5 Å, and to H within 2.45, 2.2 and 2.25. A bond to O is broken or made if it passes that by 0.15 Å on both sides. Coordinates are in Å from the O, the vacant site, the H or the middle of two H.", "film's_making": "The film is modelled by 8 cubic, periodic and stoichiometric cells of 174 atoms, with no surface and no hydrogen of their own. A learned potential cooled each from a melt, at 10 K/ps from 1,900 to 700 K, at no pressure. r²SCAN relaxed the cells to zero pressure, though a cube keeps a shear stress of about 1 GPa, and aged them: it put a vacancy (neutral, and +2) or a proton at each O, or a hydride beside each metal atom, relaxed, undid that and relaxed again, and kept any form that was over 0.04 eV lower with no O–O or metal–metal bond. A wider search can still find lower ones. A sputtered or ALD film isn't made so, and its structure may differ.", "known_errors": "At 34 sites r²SCAN's search was repeated with twice the effort and another seed. Of their 60 forms, 49 kept their energy within 0.05 eV. Seven came out lower, by up to 0.4 eV (about 30% of r²SCAN's gap), and four higher, by up to 0.75. Forms in five compositions were relaxed again in cells eight times as large, in r²SCAN at the lower cutoff and with no new search. Some bare vacancies then gave their electrons to the band, and fell by 0.4 to 1.5 eV (30% of r²SCAN's gap or more), so the small cell can hold forms that a film wouldn't. They were all three neutral ones whose filled level lay within 0.3 eV of the conduction edge, three of 13 from there to 0.7, and seven of nine at +1 within 0.6, but none of 13 deeper forms. With electrons kept at the defect, 39 levels moved by 0.05 eV (root mean square; 4% of that gap), and 81 formation energies by 0.06, but 20 others, in which more than five atoms move over 0.5 Å, by 0.18 (15%). At the same structures, 16 r²SCAN levels differed in VASP by 0.04 eV, and 40 formation energies by 0.07 (root mean squares; 3 and 5% of the gap). From each method's conduction edge, 29 levels lay on average 0.57 eV higher in r²SCAN than in the RPA with G₀W₀'s edge, and 0.40 higher in HSE06 (19 and 14% of G₀W₀'s gap). DD-PBE0's and HISS's differed from the RPA's by 2 and 5% of it (root mean squares), though their gaps are 17% wider. Those tests were made before the hydroxyl was searched at −1. With about twice the starts its energy stayed within 0.05 eV at 17 of 24 sites, fell at six, by up to 0.3 eV (about 25% of r²SCAN's gap), and rose at one, by 0.4. A site then also starts from the whole cell's other minima, which lowered about one in eight, by a median of 0.3 eV and up to 1.2. Others may be missed by as much. In cells eight times as large, 20 forms with two electrons trapped beside one H were relaxed again too. Five of the nine whose filled level lay over r²SCAN's conduction edge or within 0.3 eV of it gave them to the band, but none of 11 deeper ones. With their electrons kept, their levels moved by 0.05 eV (root mean square; 3% of r²SCAN's gap). With the hydroxyl, 13 r²SCAN levels differed in VASP by 0.02 eV (2% of the gap), and 11 lay on average 0.57 eV over the RPA's, HSE06's 0.36 over, DD-PBE0's 0.04 under and HISS's 0.06 over (19, 12, 1 and 2% of G₀W₀'s gap). The correction for images puts its whole charge at the H, which by a model of two point charges lowers its level by about 0.02 eV.", "lab_check": "We found no measured thermodynamic level or formation energy of this defect in an amorphous film, so those and their trends with composition are unchecked. r²SCAN and HSE06 make H a shallow donor in crystalline ZnO, In₂O₃ and β-Ga₂O₃, as H or muonium is observed to be, while DD-PBE0 and HISS put its (+1/−1) level 0.3 eV under β-Ga₂O₃'s conduction edge. In dense amorphous InGaZnO₄ each method makes the lowest H⁺ stabler than the lowest H⁻ up to the conduction edge, in all eight cells, and in HSE06 no neutral atom was stable at any of 58 sites, as measured carriers and muons imply. A hydroxyl beside two trapped electrons, which was searched after that check, is stabler than the cell's lowest H⁺ at the edge in one of them in DD-PBE0 and HISS, and in none in r²SCAN or HSE06. With no bar set, H⁻'s filled level there (at the 50 or so sites where it stood out from the valence band) was on average 27% shallower in HSE06 than a measured state that grows with H but may be OH's, and 3 to 6% deeper in HISS and DD-PBE0. Five of hydrogen's harmonic wavenumbers in crystalline ZnO and In₂O₃ were 5.3% from measured ones in r²SCAN (root mean square, with the stretches' anharmonicity taken out), which just misses our bar of 5%. HSE06's gap of amorphous InGaZnO₄ is 21% under measured ones, and DD-PBE0's and HISS's are 8 to 9% over.", "cell": {"atoms": "Ga60 Zn12 O102", "side_Å": 12.8, "film's_density_g/cm³": 5.2}, "site": "cell 8, site 132, an O that was chosen at random, apart from its cell's others", "cell's_gap_eV": {"r²SCAN": 2.38, "HSE06": 3.63, "DD-PBE0": 4.95, "HISS": 4.63, "HSE06, relaxed": 3.66}, "calculated_static_permittivity_in_the_correction": 11.0, "charges": [{"charge": "+1", "starting_structures": "58, of which 10 went to another place or bonding", "hydrogen_is": "a hydroxyl", "hydrogen": [{"nearest_O_Å": 0.973, "next_O_Å": 2.28, "between_those_O_Å": 2.98, "nearest_O's_metals": "Ga at 1.89 Å (4 O), Ga at 1.89 Å (4 O)", "Bader_charge_e": 0.63}], "from_the_chosen_site_Å": 3.02, "film's_change": {"furthest_move": "Zn by 0.70 Å", "move_over_0.5_Å": "1 Zn and 1 O", "bonds_broken": "1 Zn–O", "bonds_made": "1 Zn–O"}, "atoms_within_3.5_Å_xyz": "H 0.00 0.00 0.00; O -0.67 0.09 0.70; O 1.93 1.20 -0.26; Ga -0.05 1.32 1.99; Ga -1.83 -1.40 0.74; O 0.66 -0.39 -2.30; O 1.78 -1.92 0.19; O -0.66 2.24 -1.55; Ga 2.42 -0.15 -1.49; O -0.11 2.83 0.99; O -2.13 -1.87 -1.00; Ga -0.45 0.98 -2.82; Ga 1.01 2.82 -0.67; O -0.79 -2.51 1.73; O 1.59 0.90 2.71; Zn 3.02 0.66 1.31; Zn -2.50 2.26 -0.88", "H's_wavenumbers_cm⁻¹": [3629, 1045, 602], "formation_energy_eV": {"r²SCAN": -0.15, "HSE06": 0.11, "DD-PBE0": 0.63, "HISS": 0.48, "HSE06, relaxed": 0.13}, "of_which_the_images'_correction_in_r²SCAN_eV": 0.14, "to_add_for_a_free_energy_eV": {"for its H, against 0.05 bar of H₂": {"100 °C": 0.44}}}, {"charge": "0", "searched_without": "any start from the hydroxyl beside trapped electrons, which with one electron may be a form too, and the lowest", "starting_structures": "2, of which 2 gave electrons to the conduction band", "no_form": "r²SCAN found none here, and the hybrids weren't tried."}, {"charge": "−1", "searched_as": "H⁻ on metal", "starting_structures": "45, of which 7 went to another place or bonding and 1 gave electrons to the conduction band", "hydrogen_is": "H on metal", "hydrogen": [{"nearest_O_Å": 2.529, "its_metals": "Zn at 1.68 Å (4 O), Ga at 1.73 Å (5 O)", "Bader_charge_e": -0.46}], "from_the_chosen_site_Å": 2.55, "film's_change": {"furthest_move": "O by 0.37 Å"}, "atoms_within_3.5_Å_xyz": "H 0.00 0.00 0.00; Zn 0.10 -0.37 1.64; Ga -0.38 -1.45 -0.85; O -0.76 -2.24 0.90; O 0.14 2.53 0.15; O 0.36 -0.54 -2.48; O 2.60 0.41 -0.47; O -2.32 -1.09 -0.78; O 1.45 -2.15 -0.83; Zn 1.55 2.05 -1.18; O 1.47 0.92 2.25; O -1.59 0.23 2.57; Ga 2.34 -0.81 -1.83; Ga -1.56 2.64 -0.58; Ga 0.74 2.57 1.89; Ga -2.67 -2.10 0.81", "H's_wavenumbers_cm⁻¹": [1465, 1327, 690], "highest_filled_Kohn–Sham_level_with_over_8%_on_H,_where_near_or_over_the_valence_edge_eV": {"r²SCAN": -1.64, "HSE06": -2.67, "DD-PBE0": -3.93, "HISS": -3.53, "HSE06, relaxed": -2.68}, "formation_energy_eV": {"r²SCAN": 0.49, "HSE06": 0.31, "DD-PBE0": -0.24, "HISS": -0.07, "HSE06, relaxed": 0.29}, "of_which_the_images'_correction_in_r²SCAN_eV": 0.13, "to_add_for_a_free_energy_eV": {"for its H, against 0.05 bar of H₂": {"100 °C": 0.33, "250 °C": 0.46}}}, {"charge": "−1", "searched_as": "a hydroxyl beside two trapped electrons", "starting_structures": "86, of which 21 went to another place or bonding, 5 gave electrons to the conduction band and 6 trapped their charge elsewhere in the film", "hydrogen_is": "a hydroxyl", "hydrogen": [{"nearest_O_Å": 1.019, "next_O_Å": 1.48, "between_those_O_Å": 2.49, "nearest_O's_metals": "Ga at 1.94 Å (3 O), Ga at 2.03 Å (6 O), Zn at 2.10 Å (5 O)", "Bader_charge_e": 0.64}], "trapped_electrons": {"of_the_highest_filled_level": "Ga with 3 O has 20% (and gains 0.66 e), Ga with 3 O has 19% (and gains 0.59 e)", "closest_of_those_metals": "Ga–Ga at 2.41 Å, against 3.20 in the perfect film"}, "from_the_chosen_site_Å": 3.43, "film's_change": {"furthest_move": "O by 1.97 Å", "move_over_0.5_Å": "3 O, 1 Zn and 1 Ga", "bonds_broken": "3 Ga–O and 2 Zn–O", "bonds_made": "2 Ga–O and 2 Zn–O"}, "atoms_within_3.5_Å_xyz": "H 0.00 0.00 0.00; O 0.25 -0.99 -0.02; O -0.30 1.42 0.32; Zn -0.20 -1.53 1.96; Ga 1.97 -1.38 -0.84; Ga 0.35 1.47 2.06; Ga -1.99 1.56 -0.42; O 1.11 -0.17 2.46; Ga -0.71 -2.60 -0.76; Zn 1.49 1.75 -1.78; O -0.56 -1.69 -2.45; O -0.09 1.48 -2.69; O 1.97 -0.34 -2.55; O 2.77 1.75 -0.42; O -2.61 -2.17 -0.53; O -2.95 0.63 -1.67; O 1.23 -3.12 -0.81; O -1.95 -0.93 2.74", "H's_wavenumbers_cm⁻¹": [2633, 1216, 1103], "trapped_electrons'_Kohn–Sham_level_eV": {"r²SCAN": -1.92, "HSE06": -2.75, "DD-PBE0": -3.94, "HISS": -3.51, "HSE06, relaxed": -2.75}, "formation_energy_eV": {"r²SCAN": 0.35, "HSE06": 0.15, "DD-PBE0": -0.34, "HISS": -0.13, "HSE06, relaxed": 0.12}, "of_which_the_images'_correction_in_r²SCAN_eV": 0.11, "to_add_for_a_free_energy_eV": {"for its H, against 0.05 bar of H₂": {"100 °C": 0.43}}, "relaxed_at_+1,_in_r²SCAN_at_the_lower_cutoff": {"over_the_form_given_at_+1_eV": 0.23, "film's_furthest_atom_from_its_first_place_Å": 0.28}}], "level_(+1/−1)_from_the_conduction_edge_eV": {"r²SCAN": 0.25, "HSE06": 0.02, "DD-PBE0": -0.49, "HISS": -0.3, "HSE06, relaxed": 0.0}, "that_level_with_each_form_at_−1_eV": {"searched as H⁻ on metal": {"r²SCAN": 0.32, "HSE06": 0.1, "DD-PBE0": -0.44, "HISS": -0.27, "HSE06, relaxed": 0.08}, "searched as a hydroxyl beside two trapped electrons": {"r²SCAN": 0.25, "HSE06": 0.02, "DD-PBE0": -0.49, "HISS": -0.3, "HSE06, relaxed": 0.0}}, "stable_charge_at_the_conduction_edge,_before_any_hop": {"r²SCAN": "+1", "HSE06": "+1", "DD-PBE0": "−1", "HISS": "−1", "HSE06, relaxed": "−1"}, "those_methods_agree_on_it": false, "note_on_the_runs": "A run of rough relaxations has up to four, with the time of all and the steps of the longest.", "run_times": ["rough r²SCAN relaxations of a search, in our DFT code, 55 runs (174 to 175 atoms): 65 to 1,931 s each on 4 vCPUs (AMD EPYC, AMD EPYC 9755, Intel Xeon).", "relaxations with a learned potential, and not DFT, 2 runs (175 atoms): 5 to 7 s each on one shared H100.", "r²SCAN relaxation and single point, in our DFT code, 4 runs (174 to 175 atoms): 141 to 389 s each on 8 vCPUs (AMD EPYC, AMD EPYC 9755).", "single points in HSE06, DD-PBE0, HISS, with the search for lower states, in our DFT code, 4 runs (174 to 175 atoms): 38 to 50 s each on one H100.", "HSE06 relaxation and single point, in our DFT code, 4 runs (174 to 175 atoms): 21 to 32 s each on one H100.", "r²SCAN force constants by finite differences, in our DFT code, 3 runs (175 atoms): 386 to 730 s each on 8 vCPUs (AMD EPYC 9755).", "the molecule H₂ in each method, in our DFT code (2 atoms): 41 s on one H200.", "rough r²SCAN relaxations of a search, in our DFT code (175 atoms): 14 s on one H100.", "single points in r²SCAN, HSE06, DD-PBE0, HISS, with the search for lower states, in our DFT code (174 atoms): 127 s on one H100.", "single points in HSE06, with the search for lower states, in our DFT code (174 atoms): 49 s on one H100."]}